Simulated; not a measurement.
{"formula": "BaAg2TiSe3S", "space_group": "P1", "property": "surface energy and band edges", "of": {"face": "(0 1 0)", "terminations": ["half a plane of Ba, with Se at 1.01 Å beneath it as cut", "half a plane of Ba, with Se at 0.59 Å beneath it as cut"]}, "method": {"name": "r²SCAN+rVV10 on a slab", "program": "dft"}, "notes": ["The cut leaves half of one plane on each side, and a face that ends in a whole plane can have very different values.", "The cut breaks 8.1 Ba–Se (3.36 to 3.44 Å), 2.7 Ag–Se (2.84 Å) and 2.7 Ba–S (3.33 to 3.47 Å) bonds per nm², for the two new faces together.", "The slab's two sides differ, so its energy and stress are their means, and any pair of numbers is in the order of the terminations.", "The slab is bare and stoichiometric. A learned potential (PET-OMat) chose its cut.", "The remaining notes are on the crystal's structure and ground state.", "r²SCAN+rVV10 puts Cu's and Ag's filled d levels too high, so such a compound's gap is typically 0.6 to 1.1 eV too narrow, and can close."], "caution": "Some of these results are doubtful; see the notes after them.", "structure": {"cell": {"a": 6.347, "b": 6.48, "c": 6.613, "alpha": 100.71, "beta": 117.88, "gamma": 108.89}, "sites": [["Ag", "1a", 0, 0, 0], ["Ag", "1a", -0.0016, 0.2617, 0.3967], ["Ba", "1a", 0.4506, 0.6721, 0.1869], ["Ti", "1a", 0.5043, 0.1994, 0.7083], ["Se", "1a", 0.0937, 0.8531, 0.358], ["Se", "1a", 0.5107, 0.1739, 0.0706], ["Se", "1a", 0.5063, 0.5663, 0.6892], ["S", "1a", 0.8647, 0.2025, 0.7171]], "relaxed_in": "r²SCAN+rVV10", "starting_structure": "a calculated one from the Open Quantum Materials Database", "slab": {"atoms": 64, "thickness_A": 22.4, "surface_cell": {"a": 6.35, "b": 11.69, "gamma": 90.8}}}, "values": {"mean_surface_energy_J_per_m2": null, "ionisation_energy_eV": null, "electron_affinity_eV": null}, "ground_state": {"method": "r²SCAN+rVV10", "program": "dft", "energy_above_hull_meV_per_atom": 47, "magnetic_order": "none"}, "notes_on_the_results": {"notes": ["As cut, the slab seems to have an electric field inside, from a polar cut or from charge that passes between its sides, and it wasn't relaxed. Another termination of this face needn't have one. Such a field tilts a slab's levels, and makes its energy depend on its thickness. So its figures are unreliable, and none is given as a value.", "The remaining notes are on the crystal's structure and ground state.", "The crystal's relaxation moved far from the starting structure."], "on_the_method": {"known_error": "None applies, since it gives no value."}}, "run_times": {"this_property": ["The learned potential PET-OMat, first guess at the structure, which DFT may not use (8 atoms): 8 s on 4 vCPUs (Intel Xeon).", "The learned potential PET-OMat, screening and relaxations of candidate slabs, 6 runs (at most 128 atoms): from 51 s (1 face) to 3.0 min (12 faces) on 16 vCPUs (Intel Xeon), summing to 7.9 min.", "r²SCAN+rVV10 single point, 33 runs: from 7 s (8 atoms, 175 k-points) to 8.6 min (96 atoms, 30 k-points, cell with vacuum) on 16 vCPUs, summing to 61 min.", "r²SCAN+rVV10 relaxation in a fixed cell, 3 runs (cell with vacuum): from 73 s (48 atoms, 9 k-points, 7 steps) to 2.3 min (64 atoms, 9 k-points, 8 steps) on 16 vCPUs (AMD EPYC), summing to 4.9 min.", "r²SCAN+rVV10 single point with band energies, 2 runs: 7 s (8 atoms, 5×5×5 k-mesh, bands at 1 k-point) and 2.6 min (64 atoms, 12 k-points, bands at 17 k-points, cell with vacuum) on 16 vCPUs (AMD EPYC).", "r²SCAN+rVV10 single point with band energies (8 atoms, 80 k-points, bands at 1 k-point): 12 s on 4 vCPUs (AMD EPYC).", "HSE06 single point with band energies (8 atoms, 80 k-points, bands at 2 k-points): 30 s on 16 vCPUs (AMD EPYC).", "Together these used 21 vCPU-hours.", "These runs were for 9 cuts of its faces together."]}}